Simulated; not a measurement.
{"formula": "La3Cu3Bi4", "space_group": "I-43d", "property": "point defect", "of": {"defect": "La on Cu's site"}, "method": {"name": "HSE06 supercell at one k-point, with the atoms held where r²SCAN+rVV10 left them after a search in PBEsol, and corrected for its size", "program": "VASP 6.6.1, with our DFT code for the band gap and the permittivities, and pydefect 0.10.1 for the correction", "known_error": "This sort of defect wasn't checked systematically, but donors' levels deeper than 0.1 eV were 0.3 eV from measured ones on average, and anion vacancies' 0.5 eV."}, "notes": ["Charges from +2 to −2 were calculated, in a supercell of 60 atoms whose images lie 10.0 Å apart. There, at one mean-value k-point, away from Γ, VASP relaxed 20 defect structures with PBEsol, and then, with r²SCAN+rVV10, the best at each charge that the defect held. A relaxation stops, often at its first step in the second functional, once it is predicted to gain under 4 meV more in the first or 8 meV in the second, and that gain is counted. One that runs out of steps may have up to 50 meV left. The size correction (after Kumagai and Oba) uses a static permittivity of 28, from our DFT code's perturbation theory with r²SCAN. That functional gives this crystal a direct gap of only 0.49 eV, so the permittivity is a rough one, from a coarse k-mesh that avoids the points of high symmetry.", "Only the nearest neighbours are listed, so longer bonds may be left out.", "The remaining notes are on the crystal's structure and ground state.", "The ground state's band edges weren't searched for again with spin–orbit coupling, so its gap with that may be too wide. The ground state's two gaps alone don't show whether spin–orbit coupling has inverted the bands.", "With spin–orbit coupling a gap in r²SCAN+rVV10 is usually too narrow, unless the bands are inverted, so it needn't be nearer the real one than the gap without."], "caution": "Some of these results are doubtful; see the notes after them.", "values": {"host_band_gap_eV": 0.54}, "structure": {"cell": {"a": 10.024}, "sites": [["La", "12a", 0.375, 0, 0.25], ["Cu", "12b", 0.875, 0, 0.25], ["Bi", "16c", 0.0805, 0.0805, 0.0805]], "relaxed_in": "r²SCAN+rVV10", "starting_structure": "a calculated one from the Materials Project"}, "ground_state": {"method": "r²SCAN+rVV10", "program": "our DFT code", "energy_above_hull_meV_per_atom": 8, "magnetic_order": "none"}, "notes_on_the_results": {"notes": ["VASP then ran HSE06 on four of the defect's structures and on the perfect cell, with the atoms held. Those are the states that were stable in r²SCAN or might become so, with any other spin that lay lowest in PBEsol but that neither of the two could hold, and the hybrid hasn't tested any other charge. The valence-band top is the perfect cell's highest level, moved by r²SCAN's step from its k-point to the true top, and the gap of 0.5 eV is HSE06's by our DFT code. These values leave out spin–orbit coupling, which narrows the ground state's gap by 0.21 eV.", "The study in r²SCAN has these doubts. At a charge of +1 the electron settles on La, whose empty 4f levels r²SCAN puts too low, so that charge's energy and levels aren't settled. Whether a charge more negative than +1 is stable isn't known, since that turns on an energy that this method can't give. The hybrid ran only on its structures, so a level beside a charge of +1 isn't settled here either.", "As the Fermi level rises through the gap, the defect's charge seems to go from +2 to +1, then 0. (+2/+1) isn't settled, and came out 0.41 eV above the valence-band top and 0.13 eV below the conduction-band bottom. (+1/0) isn't settled, and came out 0.52 eV above the valence-band top and 0.01 eV below the conduction-band bottom. No negative state was found to be stable in the gap (though the crossing (0/−1) lies only 0.24 eV inside the conduction band).", "Counting from the valence-band top, the study from r²SCAN+rVV10's energies, in the same gap, has (+2/+1) at 0.35 eV; (+1/0) at 0.48 eV. Not all of that study's levels are settled.", "At a charge of +2, it has 4 Bi at 3.01 to 3.04 Å and 4 La at 3.26 to 3.30 Å, where Cu had 4 Bi at 2.79 Å and 4 La at 3.07 Å. At a charge of +1, with one unpaired electron and 33% of the atoms' spin on one La, it has 4 Bi at 3.03 to 3.07 Å and 4 La at 3.18 to 3.23 Å, where Cu had 4 Bi at 2.79 Å and 4 La at 3.07 Å. At a charge of 0, it has 4 Bi at 3.04 to 3.07 Å and 4 La at 3.11 to 3.16 Å, where Cu had 4 Bi at 2.79 Å and 4 La at 3.07 Å.", "Where La has a partly filled d or f shell, its levels are less sure, since its structures and spins come from semilocal functionals, and a hybrid too can misplace such a shell. Much of the conduction-band bottom lies on La, whose 4f levels r²SCAN+rVV10 misplaces, so the defect's levels are less sure than usual.", "In r²SCAN another spin lay about as low at a charge of 0. The hybrid may not have been run with that spin, so such a charge may be more stable than it seems here.", "The remaining notes are on the crystal's structure and ground state.", "In r²SCAN+rVV10, a gap as narrow as this crystal's is often half the real one, or less."]}, "run_times": {"this_property": ["Our DFT code, r²SCAN single point, 2 runs (20 atoms): 20 s (3×3×3 k-mesh) and 39 s (5×5×5 k-mesh) on 4 vCPUs (AMD EPYC).", "Our DFT code, r²SCAN single point with band energies (20 atoms, 4×4×4 k-mesh, bands at 20 k-points): 22 s on 16 vCPUs (AMD EPYC).", "Our DFT code, r²SCAN single point with band energies, 2 runs (20 atoms): 52 s (4×4×4 k-mesh, bands at 9 k-points) and 57 s (32 k-points, bands at 4 k-points) on 4 vCPUs.", "Our DFT code, HSE06 single point with band energies (20 atoms, 3×3×3 k-mesh, bands at 1 k-point): 3.3 min on 16 vCPUs (AMD EPYC).", "Our DFT code, r²SCAN DFPT permittivity and Born charges with their ground state (20 atoms, 3×3×3 k-mesh): 76 s on one H100 GPU.", "Our DFT code, r²SCAN DFPT Γ-point phonons with their ground state (20 atoms, 3×3×3 k-mesh): 2.3 min on one H100 GPU.", "pydefect, finite-size charge corrections, 23 runs: 2 to 4 s each on 4 vCPUs, summing to 52 s.", "Its runs, timed or not, include those on the perfect crystal, and the semilocal search for the defect's structures."]}}